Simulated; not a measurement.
{"formula": "Rb2TlVSe4", "space_group": "I-42m", "property": "orbital make-up of the electronic states", "method": {"name": "r²SCAN+rVV10, with Löwdin's projections of the states", "program": "our DFT code", "known_error": "In our tests on 61 crystals, our DFT code and VASP agreed within 0.05 eV on a centre and 1 point on a share nine times in ten, but another choice of orbitals often changes a share by 10 to 60% of itself, and typically moves a centre by 0.1 eV, or by 0.3 for an early metal's d and 0.7 for a metal's p."}, "notes": ["Our DFT code projects the states on free atoms' orbitals, made orthogonal by Löwdin's method, and our own script averages over energy, so counts and shares are approximate.", "A shell's centre is the mean energy of the middle 80% of its filled states, over all its element's atoms, and its marks are the means around their 10% and 90% points. Its count includes its share of the bonds, so a formally empty shell has one too.", "Energies are from the valence-band top, and states are counted down to −17 eV. A shell may have gaps between its marks, so its centre is a mean and needn't be a level. Weight in a distant band can pull a mark far out, and the centre too.", "The shares of the highest filled and the lowest empty state are means over any states that are degenerate with them. Those within 0.3 eV can differ, since a flatter band nearby can outweigh that state.", "The rest of the states lies in shells that aren't named, such as most elements' outer s, or in no orbital, as between the atoms. Most metals' empty p shells aren't projected on, so their neighbours' counts and shares take in part of that weight.", "These states are calculated without spin–orbit coupling, which would split Rb 4p, Se 4p and Tl 6p.", "The remaining notes are on the crystal's structure and ground state.", "The gap in r²SCAN+rVV10 is typically 20 to 30% too narrow, by our tests."], "values": {"filled_shells": {"Rb 4p": {"electrons_per_atom": 6.0, "centre_eV": -10.39, "lower_mark_eV": -10.8, "upper_mark_eV": -10.1}, "Tl 6s": {"electrons_per_atom": 1.8, "centre_eV": -4.01, "lower_mark_eV": -5.2, "upper_mark_eV": -0.3}, "Tl 6p": {"electrons_per_atom": 1.1, "centre_eV": null, "lower_mark_eV": null, "upper_mark_eV": -0.6}, "V 3d": {"electrons_per_atom": 3.7, "centre_eV": -1.66, "lower_mark_eV": -4.0, "upper_mark_eV": -0.4}, "Se 4p": {"electrons_per_atom": 4.7, "centre_eV": -1.44, "lower_mark_eV": -2.8, "upper_mark_eV": -0.3}}, "shares_within_0.3_eV_of_the_valence_band_top_percent": {"Se 4p": 75, "Tl 6s": 10, "V 3d": 10, "Tl 6p": 1, "the rest": 3}, "shares_within_0.3_eV_of_the_conduction_band_bottom_percent": {"V 3d": 72, "Se 4p": 18, "Tl 6p": 3, "the rest": 7}, "shares_of_the_highest_filled_state_percent": {"Se 4p": 65, "Tl 6s": 19, "V 3d": 12, "the rest": 3}, "shares_of_the_lowest_empty_state_percent": {"V 3d": 76, "Se 4p": 11, "the rest": 14}}, "structure": {"cell": {"a": 8.121, "c": 7.676}, "sites": [["Rb", "4c", 0, 0.5, 0], ["Tl", "2a", 0, 0, 0], ["V", "2b", 0, 0, 0.5], ["Se", "8i", 0.1582, 0.1582, 0.3187]], "relaxed_in": "r²SCAN+rVV10", "starting_structure": "a calculated one from the Open Quantum Materials Database"}, "ground_state": {"method": "r²SCAN+rVV10", "program": "our DFT code", "energy_above_hull_meV_per_atom": 26, "magnetic_order": "none"}, "notes_on_the_results": {"notes": ["Part of Tl 6p lies far down, among the s bands, which pull its lower mark down to −11.9 eV, and can pull its centre too, which comes out at −3.52 eV, so neither is given as a value.", "The highest energy at which Rb 4p holds most of the states is −10.04 eV, and the next band begins 4.80 eV above that."]}, "run_times": {"this_property": ["Our DFT code, r²SCAN+rVV10 single point with density of states (8 atoms, 5×5×5 k-mesh, 10×10×10 k-mesh for the density of states): 27 s on 16 vCPUs (Intel Xeon)."]}}